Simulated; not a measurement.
{"formula": "BiMgVO5", "space_group": "P2_1/c", "property": "point defect", "of": {"defect": "Pm on Bi's site"}, "method": {"name": "HSE06 supercell at one k-point, with the atoms held where r²SCAN left them after a search in PBEsol, and corrected for its size, with the 4f electrons of Pm held in the core, as many as Pm³⁺ has", "program": "VASP 6.6.1, with our DFT code for the band gap and the permittivities, and pydefect 0.10.1 for the correction", "known_error": "This sort of defect wasn't checked systematically, but donors' levels deeper than 0.1 eV were 0.3 eV from measured ones on average, and anion vacancies' 0.5 eV; any level at which the 4f shell of Pm gains or loses an electron is missing, and so is any charge that needs one; it binds localised holes less deeply than our study in r²SCAN, by up to 2 eV in the widest gaps."}, "notes": ["Charges from +2 to −2 were calculated, in a supercell of 96 atoms whose images lie 10.4 Å apart. There, at one mean-value k-point, away from Γ, VASP relaxed 16 defect structures with PBEsol, and then, with r²SCAN, the best at each charge that the defect held. A relaxation stops, often at its first step in the second functional, once it is predicted to gain under 4 meV more in the first or 8 meV in the second, and that gain is counted. One that runs out of steps may have up to 50 meV left. The size correction (after Kumagai and Oba) uses a static permittivity of 9 to 22 by axis.", "The 4f electrons of Pm are held in the core, so any band edge, level or trapping that they would bring is left out.", "An electron that might trap itself beside it wasn't sought. This Pm has no valence electron left to give once the defect's charge is 0, so at +2 the further holes are on the host's atoms. Only the nearest neighbours are listed, so longer bonds may be left out.", "The remaining notes are on the crystal's structure and ground state.", "With spin–orbit coupling a gap in r²SCAN is usually too narrow, so it needn't be nearer the real one than the gap without."], "caution": "Some of these results are doubtful; see the notes after them.", "values": {"host_band_gap_eV": 4.4, "stable_charges": null, "transition_levels": [{"charges": "+2/0", "above_valence_band_eV": 0.49, "below_conduction_band_eV": 3.91}, {"charges": "0/-1", "above_valence_band_eV": null, "below_conduction_band_eV": null}]}, "structure": {"cell": {"a": 5.31, "b": 11.605, "c": 7.847, "beta": 113.03}, "sites": [["Bi", "4e", 0.0656, 0.0947, 0.1796], ["Mg", "4e", 0.4491, 0.079, 0.8236], ["V", "4e", 0.1897, 0.6492, 0.9732], ["O", "4e", 0.1493, 0.1729, 0.6311], ["O", "4e", 0.2373, 0.0261, 0.9837], ["O", "4e", 0.2569, 0.5731, 0.1741], ["O", "4e", 0.2958, 0.5699, 0.8261], ["O", "4e", 0.3261, 0.7145, 0.5155]], "relaxed_in": "r²SCAN", "starting_structure": "a calculated one from the Materials Project"}, "ground_state": {"method": "r²SCAN", "program": "our DFT code", "energy_above_hull_meV_per_atom": 0, "magnetic_order": "none"}, "notes_on_the_results": {"notes": ["VASP then ran HSE06 on five of the defect's structures and on the perfect cell, with the atoms held. Those are the states that were stable in r²SCAN or might become so, and the hybrid hasn't tested any other charge. The valence-band top is the perfect cell's highest level, moved by r²SCAN's step from its k-point to the true top, and the gap of 4.4 eV is HSE06's by our DFT code. These values leave out spin–orbit coupling, which narrows the ground state's gap by 0.11 eV.", "The study in r²SCAN has these doubts. At a charge of −1, but for the move of the conduction-band bottom to HSE06's, electrons are bound hardly more deeply than in the perfect crystal, if at all, and may lie on the host. So that charge isn't counted. By this method a hole also traps itself in the perfect crystal, by 0.47 eV, so no more than the rest of its depth binds it to the defect. Whether a charge more negative than 0 is stable isn't known, since that turns on an energy that this method can't give. The hybrid ran only on its structures, so a level beside a charge of −1 isn't settled here either.", "As the Fermi level rises through the gap, the defect's charge seems to go from +2 to 0, then −1. (+2/0) lies 0.49 eV above the valence-band top and 3.91 eV below the conduction-band bottom. It takes more than one electron at once, but there the charge +1 lies 0.07 eV higher, so near that a negative U isn't shown. (0/−1) isn't settled, and came out 3.39 eV above the valence-band top and 1.01 eV below the conduction-band bottom.", "Counting from the valence-band top, the study from r²SCAN's energies, in the same gap, has (+2/+1) unsettled at 0.11 eV; (+1/0) at 0.70 eV; (0/−1) at 3.79 eV. That study's energy at a charge of +1 isn't plain r²SCAN's, whose self-interaction tends to spread a carrier. The trapped hole's energy is taken from its orbital, as calculated in the same structure without that carrier. Not all of that study's levels are settled.", "At a charge of 0, it has 6 O at 2.28 to 2.52 Å, where Bi had 5 O at 2.14 to 2.47 Å. At a charge of −1, with one unpaired electron and 93% of the atoms' spin on one V, it has 6 O at 2.28 to 2.44 Å, where Bi had 5 O at 2.14 to 2.47 Å. At a charge of +2, it has 8 O at 2.33 to 2.82 Å, where Bi had 5 O at 2.14 to 2.47 Å, and lies 0.6 Å off the site, and two O have formed a bond of 1.55 Å.", "At a charge of 0, HSE06 leaves a force of 0.7 eV/Å, net of any in the perfect cell, on an atom, so that state might gain up to some tenths of an eV by relaxing. With self-interaction taken out, the study in r²SCAN traps a hole 0.70 eV from the valence-band top, at a charge of +1. Methods can differ by half an eV or more on such a carrier, even on one structure.", "In the study in r²SCAN, the last hole at a charge of +2 is bound hardly more deeply, if at all, than one that traps itself in the perfect crystal, which gains 0.47 eV with its self-interaction avoided. So it may belong or pass to the host, and that charge may not be stable. In such a compound of Bi and V, HSE06's gap may be too wide as well as too narrow, and the levels' depths err with it.", "The remaining notes are on the crystal's structure and ground state.", "Learned potentials relaxed some other structures of this formula and put them higher, and DFT didn't calculate them, so one may still be lower.", "The ground state's band edges weren't searched for again with spin–orbit coupling, so its gap with that may be too wide.", "Without spin–orbit coupling, a wide gap in r²SCAN of an oxide of Bi is typically within about 10% of the measured edge of absorption."]}, "run_times": {"this_property": ["Our DFT code, r²SCAN single point (32 atoms, 24 k-points): 20 s on 4 vCPUs (AMD EPYC).", "Our DFT code, HSE06 single point with band energies (32 atoms, 12 k-points, bands at 5 k-points): 3.6 min on 16 vCPUs (AMD EPYC).", "Our DFT code, r²SCAN single point with band energies (32 atoms, 48 k-points, bands at 4 k-points): 12 s on 16 vCPUs (AMD EPYC).", "Our DFT code, r²SCAN DFPT Γ-point phonons, permittivity and Born charges with their ground state (32 atoms, 24 k-points, further k-points of its own for the field's response): 99 s on 16 vCPUs (AMD EPYC).", "pydefect, finite-size charge corrections, 27 runs: 2 to 8 s each on 4 vCPUs (Intel Xeon), summing to 75 s.", "Its runs, timed or not, include those on the perfect crystal, and the semilocal search for the defect's structures."]}}